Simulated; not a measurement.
{"formula": "ZnGa3ON3", "space_group": "P1", "property": "point defect", "of": {"defect": "Al on Zn's site", "site": ["Zn", "1a", 0.4902, 0.496, 0.4992]}, "method": {"name": "r²SCAN supercell at one k-point, searched from several starting structures in PBEsol, relaxed in VASP, given its energies by single points in our DFT code, corrected for its size, and set against HSE06's band edges", "program": "VASP 6.6.1 for the supercells' structures, with our DFT code for their energies, our DFT code for the band edges and the permittivity, and pydefect 0.10.1 for the correction", "known_error": "Twenty donors' levels were 0.15 eV from measured ones on average, but the seven deeper than 0.1 eV were 0.4 off and the worst 1.4; formation energies were 0.5 eV off for Schottky and Frenkel pairs, nearly all in halides, and a like calculation of neutral oxygen vacancies was 0.8 eV off. All those tests but the oxygen vacancies' had VASP's energies for the supercells, and not our DFT code's. The cells weren't relaxed again in our DFT code, which would usually change the energies only slightly."}, "notes": ["The remaining notes are on the crystal's structure and ground state.", "The gap of an oxide of Zn, Cd, In or tetravalent Sn in r²SCAN is often half the real one."], "caution": "Some of these results are doubtful; see the notes after them.", "values": {"host_band_gap_eV": 2.61, "stable_charges": [1, 0], "further_charges_may_be_stable": true, "transition_levels": [{"charges": "+1/0", "above_valence_band_eV": 2.58, "below_conduction_band_eV": 0.03, "kind": "shallow donor"}], "formation_energy_with_fermi_level_at_valence_band_top_eV": {"+1": -1.14, "0": 1.44}, "formation_energy_with_fermi_level_in_mid_gap_eV": 0.16, "growth_for_these_energies": {"chemical_potentials_from_elements_at_0_K_eV": {"Al": -3.52, "Zn": 0.0}, "in_equilibrium_with": ["the phases into which the crystal would decompose, in its place", "elemental Zn", "solid GaN from the Materials Project", "solid ZnGaON from our own calculations", "solid ZnAl₂O₄ from the Materials Project", "solid ZnGa₂O₄ from the Materials Project"]}}, "structure": {"cell": {"a": 6.395, "b": 6.395, "c": 10.393, "alpha": 90.03, "beta": 90.05, "gamma": 119.99}, "sites": [["Zn", "1a", 0, 0, 0], ["Zn", "1a", 0.1609, 0.8238, 0.2469], ["Zn", "1a", 0.4902, 0.496, 0.4992], ["Zn", "1a", 0.6615, 0.8387, 0.7503], ["Ga", "1a", 0.1494, 0.3239, 0.7559], ["Ga", "1a", 0.1569, 0.3376, 0.2557], ["Ga", "1a", 0.1579, 0.8303, 0.7543], ["Ga", "1a", 0.4832, 0.9973, 0.0055], ["Ga", "1a", 0.4829, 0.487, 0.0044], ["Ga", "1a", 0.5011, 0.0031, 0.5057], ["Ga", "1a", 0.6481, 0.828, 0.2561], ["Ga", "1a", 0.6577, 0.3231, 0.7541], ["Ga", "1a", 0.6584, 0.3285, 0.2543], ["Ga", "1a", 0.983, 0.4841, 0.5039], ["Ga", "1a", 0.985, 0.0023, 0.5061], ["Ga", "1a", 0.9913, 0.4963, 0.0042], ["O", "1a", 0.1554, 0.8286, 0.4501], ["O", "1a", 0.4846, 0.4846, 0.7016], ["O", "1a", 0.6442, 0.8216, 0.9498], ["O", "1a", 0.9831, 1.0011, 0.1995], ["N", "1a", 0.1498, 0.326, 0.4403], ["N", "1a", 0.1599, 0.338, 0.9402], ["N", "1a", 0.16, 0.8228, 0.9407], ["N", "1a", 0.4841, 0.9993, 0.69], ["N", "1a", 0.4898, 0.4957, 0.1915], ["N", "1a", 0.4992, 0.0016, 0.1899], ["N", "1a", 0.6564, 0.3294, 0.9406], ["N", "1a", 0.6594, 0.3262, 0.4404], ["N", "1a", 0.6602, 0.8367, 0.441], ["N", "1a", 0.9837, 0.4865, 0.19], ["N", "1a", 0.9896, 0.4962, 0.6905], ["N", "1a", 0.9998, 0.9996, 0.6908]], "relaxed_in": "r²SCAN", "starting_structure": "a calculated one from the Open Quantum Materials Database"}, "ground_state": {"method": "r²SCAN", "program": "our DFT code", "energy_above_hull_meV_per_atom": 32, "magnetic_order": "none"}, "notes_on_the_results": {"notes": ["Charges from +1 to −1 were calculated, in a supercell of 96 atoms whose images lie 11.1 Å apart. There, at one mean-value k-point, away from Γ, VASP relaxed twelve defect structures with PBEsol, and then, with r²SCAN, the best at each charge that the defect held. A relaxation stops, often at its first step in the second functional, once it is predicted to gain under 4 meV more in the first or 8 meV in the second, and that gain is counted. One that runs out of steps may have up to 50 meV left. The size correction (after Kumagai and Oba) uses a static permittivity of 9.6 to 10.9 by axis. Of three sites it is on the one that is lowest at a charge of +1, by 0.21 and 0.29 eV in PBEsol. Its other charges were started only there, and on another site its levels may differ. Of the four sites that Zn has, only three were calculated.", "Aligned by the mean electrostatic potential, HSE06's valence-band top lies 0.64 eV below r²SCAN's, and its conduction-band bottom 0.30 eV above r²SCAN's, whose gap is 1.67 eV with the supercell's settings. Unless it is said below, a deep level stays put while those edges move, so its depth changes by that edge's shift.", "The formation energies and levels are from single points in our DFT code with r²SCAN, at the same k-point, on the structures that VASP relaxed: the perfect cell's and the defect's at a charge of +1. The elements' energies are our DFT code's too, as the chemical potentials are. The structures, the spins, the orbitals that decide which states count and the band masses are VASP's. So are r²SCAN's own gap and band edges above.", "The level (+1/0) is shallow: no deeper state of its electron was found by a search that began in PBEsol, and a hydrogen-like model with a calculated band mass of 0.19 free-electron masses binds it by roughly 0.026 eV.", "At a charge of +1, it has 1 O at 1.87 Å and 3 N at 1.87 Å, where Zn had 3 N at 1.98 Å and 1 O at 2.10 Å.", "By these energies the crystal can't form from N₂ and O₂ at 1000 K and 1 bar (−1.03 eV for N and −1.10 eV for O), so, of the growths that its competing phases allow, the one that needs the least of those gases is taken, whether or not it is the best. These energies put the crystal 32 meV per atom above its competing phases of other formulas, so it is taken as level with them, which narrows the chemical potentials' range or fixes them.", "At a charge of −1 the extra electrons spread widely from each of the search's usual starting structures that settled in PBEsol, whose conduction band lies too low. So four distorted starting structures were relaxed again at a k-point where that band lies 0.74 eV higher. None gave a settled structure with those electrons localised in the gap. A DX centre isn't ruled out.", "With the Fermi level less than 1.14 eV above the valence-band top its energy is below zero, so it would form until it had pushed the Fermi level back.", "Only the nearest neighbours are listed, so longer bonds may be left out. HSE06 often makes so wide a gap too narrow, by a few tenths of an eV or, in the widest, by over 2 eV, so levels may lie further from one edge or both than is given, and one just inside the true gap may be missed. The edges' error also passes into the formation energies of charged states, and of those with a shallow or localised carrier."]}, "run_times": {"this_property": ["Our DFT code, r²SCAN single point (32 atoms, 32 k-points): 27 s on 4 vCPUs (Intel Xeon 6975P-C).", "Our DFT code, HSE06 single point (32 atoms, 32 k-points): 8.1 min on 16 vCPUs (AMD EPYC).", "Our DFT code, r²SCAN single point with band energies (32 atoms, 60 k-points, bands at 4 k-points): 56 s on 16 vCPUs (Intel Xeon).", "Our DFT code, r²SCAN DFPT Γ-point phonons, permittivity and Born charges with their ground state (32 atoms, 60 k-points, 120-point k-mesh for the density and further k-points of its own for the field's response): 13 min on 16 vCPUs (AMD EPYC).", "pydefect, finite-size charge corrections, 11 runs: 2 to 3 s each on 4 vCPUs (AMD EPYC), summing to 31 s.", "Our DFT code, r²SCAN single point, 2 runs (96 atoms, 1 k-point): 37 s and 40 s (charged cell) on 4 vCPUs (Intel Xeon).", "Its runs, timed or not, include those on the perfect crystal, and any on an element, but not those behind its hull of competing phases."]}}